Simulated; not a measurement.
{"formula": "Ag2SnSeS2", "space_group": "Cmc2_1", "property": "Mössbauer parameters", "of": {"nucleus": "119Sn"}, "method": {"name": "r²SCAN+rVV10", "program": "dft", "known_error": "In our tests its isomer shifts missed 27 measured ones by 0.12 mm/s on average, and its splittings were typically a quarter off, and too large for tin(II)."}, "notes": ["The parameters are for atoms at rest. The splitting has the sign of eQVzz, for the excited nucleus's tabulated quadrupole moment Q of −132 mb (Stone, IAEA, INDC(NDS)-0833, 2021).", "The isomer shift is against CaSnO₃ or SnO₂, from the density at the nucleus by a straight line that is fitted to measured shifts. How well it ranks similar crystals hasn't been tested.", "Spin–orbit coupling is left out, which can move the gradients at and beside Sn. In our tests it moved some heavy elements' by next to nothing, and Bi's in Bi₂Se₃ by over half.", "The remaining notes are on the crystal's structure and ground state.", "r²SCAN+rVV10 puts Cu's and Ag's filled d levels too high, so such a compound's gap is typically 0.6 to 1.1 eV too narrow, and can close."], "values": {"sites": {"Sn": {"isomer_shift_mm_per_s": 1.59, "quadrupole_splitting_mm_per_s": 1.03, "Vzz_1e21_V_per_m2": -11.6, "asymmetry": 0.65, "Vzz_axis": "along a"}}}, "structure": {"cell": {"a": 12.282, "b": 7.174, "c": 6.843}, "sites": [["Ag", "8b", 0.1741, 0.1448, 0], ["Sn", "4a", 0, 0.3286, 0.4623], ["Se", "4a", 0, 0.3274, 0.845], ["S", "8b", 0.164, 0.1797, 0.3644]], "relaxed_in": "r²SCAN+rVV10", "starting_structure": "a calculated one from the Alexandria database"}, "ground_state": {"method": "r²SCAN+rVV10", "program": "dft", "energy_above_hull_meV_per_atom": 40, "magnetic_order": "none"}, "notes_on_the_results": {"notes": ["By Löwdin's projections, Sn's valence shell holds 1.24 s and 2.00 p electrons, of which the p orbital along the axis of Vzz holds 0.67 electrons, and the two across it 0.66 each on average. These counts move charge from anions to cations, so they compare only between sites with like neighbours, and to about 0.03 electron. So small an imbalance says little about the gradient. In a few test crystals an s electron was worth about +3.6 mm/s of shift, and a p electron −0.4."]}, "run_times": {"this_property": ["r²SCAN+rVV10 single point with electric field gradients (12 atoms, 128 k-points): 56 s on 4 vCPUs (Intel Xeon).", "r²SCAN+rVV10 single point (12 atoms, 128 k-points): 83 s on 4 vCPUs (Intel Xeon).", "Together these used 9.3 vCPU-minutes."]}}